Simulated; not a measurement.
{"formula": "BaIrAgGe", "space_group": "P4/nmm", "property": "Mössbauer parameters", "of": {"nucleus": "193Ir"}, "method": {"name": "r²SCAN", "program": "dft", "known_error": "These runs use's own PAW data, which differ from the ground state's."}, "notes": ["Spin–orbit coupling is left out, which can move the gradients at and beside Ir. In our tests it moved some heavy elements' by next to nothing, and Bi's in Bi₂Se₃ by over half."], "values": {"sites": {"Ir": {"isomer_shift_mm_per_s": -0.45, "quadrupole_splitting_mm_per_s": 2.67, "Vzz_1e21_V_per_m2": 17.3, "asymmetry": 0, "Vzz_axis": "along c"}}}, "structure": {"origin_choice": 2, "cell": {"a": 4.131, "c": 11.667}, "sites": [["Ba", "2c", 0.25, 0.25, 0.2563], ["Ir", "2a", 0.75, 0.25, 0], ["Ag", "2b", 0.75, 0.25, 0.5], ["Ge", "2c", 0.25, 0.25, 0.887]], "relaxed_in": "r²SCAN", "starting_structure": "a calculated one from the Alexandria database"}, "ground_state": {"method": "r²SCAN", "program": "dft", "energy_above_hull_meV_per_atom": 63, "magnetic_order": "none"}, "notes_on_the_results": {"notes": ["The parameters are for atoms at rest. Velocities are for the γ ray of 73 keV. The splitting has the sign of eQVzz, for the ground level's tabulated quadrupole moment Q of +751 mb (Stone, IAEA, INDC(NDS)-0833, 2021).", "By Löwdin's projections in the DFT code, Ir's d orbitals hold 8.08 electrons, and dxy + dx²−y² − (dxz + dyz)/2 − dz² is −0.19, with z along the axis of Vzz. These counts move charge from anions to cations, so they compare only between sites with like neighbours, and to about 0.03 electron. A positive imbalance makes Vzz more positive, but uneven p orbitals, which aren't counted, often outweigh it.", "The isomer shift is against Ir metal, from the density at the nucleus by a straight line that is fitted to the measured shifts of 7 sites. So few sites make the known error itself unsure, and five of them are complex ions, which we calculated in salts of our own choice."]}, "run_times": {"this_property": ["r²SCAN single point with electric field gradients (8 atoms, 1,960 k-points): 86 s on 4 vCPUs (Intel Xeon).", "r²SCAN single point with electric field gradients on a coarser k-mesh as a check (8 atoms, 968 k-points): 44 s on 4 vCPUs (Intel Xeon).", "r²SCAN single point (8 atoms, 432 k-points): 49 s on 4 vCPUs (Intel Xeon).", "Together these used 12 vCPU-minutes."]}}